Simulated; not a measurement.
{"formula": "LaAlGe", "space_group": "I4_1md", "property": "Raman spectrum", "method": {"name": "harmonic modes at Γ, from force constants by perturbation theory in r²SCAN", "program": "The DFT code, with our own scripts for the modes and their symmetries", "known_error": "In our tests on 8 metals, half of 23 measured Raman lines were met within 2.1%, but three were 13 to 15% off."}, "notes": ["Only a few kinds of bond are examined in naming a mode's motion, so it may also stretch others.", "The lines' areas aren't calculated.", "The k-points can move a metal's low modes far: in our tests a denser mesh raised one by half in one metal, and made a large imaginary one real in another."], "caution": "Some of these results are doubtful; see the notes after them.", "values": {"lines_allowed_by_symmetry": 10, "strongest_line_cm-1": null, "strongest_line_percent_of_area": null, "strongest_line_efficiency_1e-9_per_cm_per_sr": null, "total_efficiency_1e-9_per_cm_per_sr": null, "lines": [{"frequency_cm-1": 78, "symmetry": "E", "kinetic_energy_and_motion": "Ge 61%, Al 29%"}, {"frequency_cm-1": 108, "symmetry": "E", "kinetic_energy_and_motion": "La 61%, Ge 28%"}, {"frequency_cm-1": 114, "symmetry": "B1", "kinetic_energy_and_motion": "La 98%"}, {"frequency_cm-1": 125, "symmetry": "E", "kinetic_energy_and_motion": "Ge 40%, La 37%, Al 23%"}, {"frequency_cm-1": 147, "symmetry": "A1", "kinetic_energy_and_motion": "Ge 49%, La 41%"}, {"frequency_cm-1": 168, "symmetry": "E", "kinetic_energy_and_motion": "Al 46%, La 33%, Ge 20%"}, {"frequency_cm-1": 193, "symmetry": "B1", "kinetic_energy_and_motion": "Ge 93%"}, {"frequency_cm-1": 330, "symmetry": "E", "kinetic_energy_and_motion": "Al 79%, Ge 20%; stretches Al–Ge"}, {"frequency_cm-1": 339, "symmetry": "B1", "kinetic_energy_and_motion": "Al 94%; stretches Al–Ge"}, {"frequency_cm-1": 354, "symmetry": "A1", "kinetic_energy_and_motion": "Al 79%, Ge 21%; stretches Al–Ge"}], "optical_modes_by_where_symmetry_allows_them": {"Raman": "3B1", "Raman and infrared": "2A1 + 5E"}}, "structure": {"cell": {"a": 4.377, "c": 14.759}, "sites": [["La", "4a", 0, 0, 0], ["Al", "4a", 0, 0, 0.4167], ["Ge", "4a", 0, 0, 0.5837]], "relaxed_in": "r²SCAN", "starting_structure": "a measured one from the Crystallography Open Database"}, "ground_state": {"method": "r²SCAN", "program": "dft", "energy_above_hull_meV_per_atom": 0, "magnetic_order": "none"}, "notes_on_the_results": {"notes": ["In r²SCAN the crystal has no gap, so any laser would be in resonance.", "A separate calculation of its harmonic spectrum, by frozen waves, found no imaginary mode at its own wavevectors."]}, "run_times": {"this_property": ["r²SCAN DFPT Γ-point phonons with their ground state (6 atoms, 800 k-points): 3.8 min on 16 vCPUs (AMD EPYC)."]}}